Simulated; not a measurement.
{"series": "Capture at the (0/-1) level of Ge_Si in 4H-SiC, alone and with a neighbouring defect", "what_changes": "the neighbour", "about": "These values are gathered from the members' own records, and the series may have further members that aren't given here. A pair of members is compared in the methods that have both. The methods disagree on it if two put it in opposite orders, each by more than any stated margin, and it's otherwise too close to tell if one is within that margin. Signs are counted likewise. A percentage is null where the mean size is within the margin. Agreement between methods doesn't show that they're right.", "quantities": [{"quantity": "the level above the valence band, in eV", "methods_and_checks": ["DFT, in supercells of 120 to 224 sites, with the screened hybrid HSE06, r²SCAN with 1/ε∞ of exact exchange (DD-r²SCAN), the middle-range hybrid HISS and plain r²SCAN. Each has its own band edges and its own curves, along the line between the two charges' minima. A small v is a vacancy. HSE06's levels passed their lab check, missing 55 measured ones, mostly in Si, Ge and GaN, by 0.13 eV on average (10% of the gap), while HISS's and r²SCAN's failed it. HSE06's differences within a host missed by 0.14 eV, nearly their own mean size, its only three in oxides were about 0.4 eV too shallow, and no gate oxide or silicon nitride was checked."], "members": [{"member": "Ge_Si–v_C", "note": "It lies on the hexagonal site of Si and the quasi-cubic site of C. Its own record has further notes.", "HSE06": 2.68, "DD-r²SCAN": 2.76, "HISS": 3.05}, {"member": "Ge_Si–v_Si", "note": "It lies on the hexagonal site of Si and the hexagonal site of Si. Its own record has further notes."}, {"member": "Ge_Si–H_i", "note": "It lies on the quasi-cubic site of Si. 0 is never the stable charge. Its own record has further notes.", "HSE06": 1.22, "DD-r²SCAN": 1.34, "HISS": 1.49, "r²SCAN": 0.83}, {"member": "Be_Si–Ge_Si", "note": "It lies on the hexagonal site of Si and the hexagonal site of Si. Its own record has further notes.", "HSE06": 0.36, "DD-r²SCAN": 0.5, "HISS": 0.58, "r²SCAN": 0.17}, {"member": "B_C–Ge_Si", "note": "It lies on the hexagonal site of Si and the quasi-cubic site of C.", "HSE06": 0.61, "DD-r²SCAN": 0.76, "r²SCAN": 0.37}, {"member": "B_Si–Ge_Si", "note": "It lies on the hexagonal site of Si and the hexagonal site of Si.", "HSE06": 0.32, "DD-r²SCAN": 0.54, "r²SCAN": 0.06}, {"member": "Ge_Si–Mg_Si", "note": "It lies on the hexagonal site of Si and the quasi-cubic site of Si. Its own record has further notes.", "HSE06": 0.68, "DD-r²SCAN": 0.83, "HISS": 0.9}, {"member": "Al_Si–Ge_Si", "note": "It lies on the hexagonal site of Si and the hexagonal site of Si. Its own record has further notes.", "DD-r²SCAN": 0.3, "HISS": 0.29}, {"member": "Ge_Si–Sc_Si", "note": "It lies on the hexagonal site of Si and the quasi-cubic site of Si. Its own record has further notes.", "HSE06": 0.48, "HISS": 0.71, "r²SCAN": 0.24}, {"member": "Ge_Si–Ti_Si", "note": "It lies on the hexagonal site of Si and the quasi-cubic site of Si. Its own record has further notes. It's outside the gap in r²SCAN.", "HSE06": 3.0, "DD-r²SCAN": 3.15, "HISS": 3.07, "r²SCAN": 2.74}, {"member": "Ge_Si–V_Si", "note": "It lies on the hexagonal site of Si and the quasi-cubic site of Si. Its own record has further notes.", "HSE06": 2.0, "DD-r²SCAN": 2.08, "HISS": 2.03}, {"member": "Ga_Si–Ge_Si", "note": "It lies on the hexagonal site of Si and the hexagonal site of Si. Its own record has further notes.", "HISS": 0.36, "r²SCAN": 0.16}]}, {"quantity": "the mean of the two charges' relaxation energies, in eV", "methods_and_checks": ["DFT, in supercells of 120 to 224 sites, with the screened hybrid HSE06, r²SCAN with 1/ε∞ of exact exchange (DD-r²SCAN), the middle-range hybrid HISS and plain r²SCAN. Each has its own band edges and its own curves, along the line between the two charges' minima. A small v is a vacancy. These missed their lab check: 20 in HSE06, mostly in GaN, were too large by 0.17 eV on average (53% of their mean), as an offset and not a factor, though changes within a host were good to 28%."], "members": [{"member": "Ge_Si–v_C", "note": "It lies on the hexagonal site of Si and the quasi-cubic site of C. Its own record has further notes.", "DD-r²SCAN": 0.56, "HISS": 0.6, "r²SCAN": 0.51}, {"member": "Ge_Si–v_Si", "note": "It lies on the hexagonal site of Si and the hexagonal site of Si. Its own record has further notes.", "HSE06": 0.24, "DD-r²SCAN": 0.24, "HISS": 0.26, "r²SCAN": 0.22}, {"member": "Ge_Si–H_i", "note": "It lies on the quasi-cubic site of Si. 0 is never the stable charge. Its own record has further notes.", "HSE06": 0.67, "DD-r²SCAN": 0.68, "HISS": 0.79, "r²SCAN": 0.57}, {"member": "Be_Si–Ge_Si", "note": "It lies on the hexagonal site of Si and the hexagonal site of Si. Its own record has further notes. In HSE06, DD-r²SCAN and HISS Be_Si–Ge_Si(-1) changes its electronic state on the way to the conduction band, probably as its remaining hole hops to the carrier's atom.", "HISS": 0.61}, {"member": "B_C–Ge_Si", "note": "It lies on the hexagonal site of Si and the quasi-cubic site of C. r²SCAN's rests on an extended curve.", "HSE06": 0.36, "DD-r²SCAN": 0.38, "HISS": 0.46, "r²SCAN": 0.26}, {"member": "B_Si–Ge_Si", "note": "It lies on the hexagonal site of Si and the hexagonal site of Si. HSE06's, DD-r²SCAN's, HISS's and r²SCAN's rest on an extended curve.", "HSE06": 0.89, "DD-r²SCAN": 0.97, "HISS": 1.2}, {"member": "Ge_Si–Mg_Si", "note": "It lies on the hexagonal site of Si and the quasi-cubic site of Si. Its own record has further notes.", "HSE06": 0.31, "DD-r²SCAN": 0.33, "HISS": 0.43, "r²SCAN": 0.2}, {"member": "Al_Si–Ge_Si", "note": "It lies on the hexagonal site of Si and the hexagonal site of Si. Its own record has further notes. HSE06's and HISS's rest on an extended curve.", "HSE06": 0.17}, {"member": "Ge_Si–Sc_Si", "note": "It lies on the hexagonal site of Si and the quasi-cubic site of Si. Its own record has further notes.", "HSE06": 0.39, "DD-r²SCAN": 0.42, "HISS": 0.5}, {"member": "Ge_Si–Ti_Si", "note": "It lies on the hexagonal site of Si and the quasi-cubic site of Si. Its own record has further notes.", "HSE06": 0.39, "DD-r²SCAN": 0.39, "HISS": 0.45, "r²SCAN": 0.3}, {"member": "Ge_Si–V_Si", "note": "It lies on the hexagonal site of Si and the quasi-cubic site of Si. Its own record has further notes.", "HSE06": 0.37, "DD-r²SCAN": 0.37, "HISS": 0.42, "r²SCAN": 0.32}, {"member": "Ga_Si–Ge_Si", "note": "It lies on the hexagonal site of Si and the hexagonal site of Si. Its own record has further notes.", "HSE06": 0.2, "HISS": 0.4}]}, {"quantity": "the classical barrier to capturing an electron, in eV, where the level is in the gap and the curves give one under 2.5", "methods_and_checks": ["DFT, in supercells of 120 to 224 sites, with the screened hybrid HSE06, r²SCAN with 1/ε∞ of exact exchange (DD-r²SCAN), the middle-range hybrid HISS and plain r²SCAN. Each has its own band edges and its own curves, along the line between the two charges' minima. A small v is a vacancy. These missed their lab check: half of 16 in HSE06 were 0.12 to 2.3 eV where the measured activation energy is under 0.09, so a high one doesn't show that the real capture is slow."], "members": [{"member": "Ge_Si–v_C", "note": "It lies on the hexagonal site of Si and the quasi-cubic site of C. Its own record has further notes. DD-r²SCAN's and HISS's rest on an extended curve.", "HSE06": 0.0, "DD-r²SCAN": 0.02, "HISS": 0.0, "r²SCAN": 0.0}, {"member": "Ge_Si–v_Si", "note": "It lies on the hexagonal site of Si and the hexagonal site of Si. Its own record has further notes. HSE06's is over 2.5."}, {"member": "Ge_Si–H_i", "note": "It lies on the quasi-cubic site of Si. 0 is never the stable charge. Its own record has further notes."}, {"member": "Be_Si–Ge_Si", "note": "It lies on the hexagonal site of Si and the hexagonal site of Si. Its own record has further notes. HSE06's is over 2.4. DD-r²SCAN's and HISS's rest on an extended curve. In HSE06, DD-r²SCAN and HISS Be_Si–Ge_Si(-1) changes its electronic state on the way to the conduction band, probably as its remaining hole hops to the carrier's atom."}, {"member": "B_C–Ge_Si", "note": "It lies on the hexagonal site of Si and the quasi-cubic site of C."}, {"member": "B_Si–Ge_Si", "note": "It lies on the hexagonal site of Si and the hexagonal site of Si."}, {"member": "Ge_Si–Mg_Si", "note": "It lies on the hexagonal site of Si and the quasi-cubic site of Si. Its own record has further notes. HSE06's is over 2.5."}, {"member": "Al_Si–Ge_Si", "note": "It lies on the hexagonal site of Si and the hexagonal site of Si. Its own record has further notes. HSE06's is over 2.5."}, {"member": "Ge_Si–Sc_Si", "note": "It lies on the hexagonal site of Si and the quasi-cubic site of Si. Its own record has further notes. HSE06's is over 2.5."}, {"member": "Ge_Si–Ti_Si", "note": "It lies on the hexagonal site of Si and the quasi-cubic site of Si. Its own record has further notes.", "HSE06": 0.04, "DD-r²SCAN": 0.0, "HISS": 0.02}, {"member": "Ge_Si–V_Si", "note": "It lies on the hexagonal site of Si and the quasi-cubic site of Si. Its own record has further notes."}, {"member": "Ga_Si–Ge_Si", "note": "It lies on the hexagonal site of Si and the hexagonal site of Si. Its own record has further notes. HSE06's is over 2.5."}]}, {"quantity": "the classical barrier to capturing a hole, in eV, where the level is in the gap and the curves give one under 2.5", "methods_and_checks": ["DFT, in supercells of 120 to 224 sites, with the screened hybrid HSE06, r²SCAN with 1/ε∞ of exact exchange (DD-r²SCAN), the middle-range hybrid HISS and plain r²SCAN. Each has its own band edges and its own curves, along the line between the two charges' minima. A small v is a vacancy. These missed their lab check: half of 16 in HSE06 were 0.12 to 2.3 eV where the measured activation energy is under 0.09, so a high one doesn't show that the real capture is slow."], "members": [{"member": "Ge_Si–v_C", "note": "It lies on the hexagonal site of Si and the quasi-cubic site of C. Its own record has further notes. HSE06's and DD-r²SCAN's rest on an extended curve."}, {"member": "Ge_Si–v_Si", "note": "It lies on the hexagonal site of Si and the hexagonal site of Si. Its own record has further notes."}, {"member": "Ge_Si–H_i", "note": "It lies on the quasi-cubic site of Si. 0 is never the stable charge. Its own record has further notes. DD-r²SCAN's, HISS's and r²SCAN's rest on an extended curve.", "r²SCAN": 0.05}, {"member": "Be_Si–Ge_Si", "note": "It lies on the hexagonal site of Si and the hexagonal site of Si. Its own record has further notes. HSE06's, DD-r²SCAN's and HISS's rest on an extended curve.", "HSE06": 0.0, "DD-r²SCAN": 0.03, "HISS": 0.0}, {"member": "B_C–Ge_Si", "note": "It lies on the hexagonal site of Si and the quasi-cubic site of C. HSE06's, DD-r²SCAN's, HISS's and r²SCAN's rest on an extended curve.", "HSE06": 0.09, "r²SCAN": 0.03}, {"member": "B_Si–Ge_Si", "note": "It lies on the hexagonal site of Si and the hexagonal site of Si. HSE06's, DD-r²SCAN's, HISS's and r²SCAN's rest on an extended curve.", "HSE06": 0.05, "DD-r²SCAN": 0.02, "HISS": 0.05, "r²SCAN": 0.06}, {"member": "Ge_Si–Mg_Si", "note": "It lies on the hexagonal site of Si and the quasi-cubic site of Si. Its own record has further notes. HSE06's, DD-r²SCAN's and HISS's rest on an extended curve."}, {"member": "Al_Si–Ge_Si", "note": "It lies on the hexagonal site of Si and the hexagonal site of Si. Its own record has further notes. HSE06's, DD-r²SCAN's and HISS's rest on an extended curve.", "HSE06": 0.0, "DD-r²SCAN": 0.05, "HISS": 0.0}, {"member": "Ge_Si–Sc_Si", "note": "It lies on the hexagonal site of Si and the quasi-cubic site of Si. Its own record has further notes. HSE06's, DD-r²SCAN's, HISS's and r²SCAN's rest on an extended curve.", "HSE06": 0.03, "HISS": 0.04, "r²SCAN": 0.02}, {"member": "Ge_Si–Ti_Si", "note": "It lies on the hexagonal site of Si and the quasi-cubic site of Si. Its own record has further notes. HSE06's is over 2.5."}, {"member": "Ge_Si–V_Si", "note": "It lies on the hexagonal site of Si and the quasi-cubic site of Si. Its own record has further notes."}, {"member": "Ga_Si–Ge_Si", "note": "It lies on the hexagonal site of Si and the hexagonal site of Si. Its own record has further notes. HSE06's, DD-r²SCAN's and HISS's rest on an extended curve.", "HSE06": 0.0, "DD-r²SCAN": 0.05, "HISS": 0.0}]}]}